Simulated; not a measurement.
{"formula": "Ag2Au3Zn8", "space_group": "C2/m", "property": "electric field gradients and quadrupole couplings", "method": {"name": "r²SCAN", "program": "dft", "known_error": "These runs use's own PAW data, which differ from the ground state's."}, "notes": ["The gradients are for atoms at rest. Vzz is the tensor's principal value of largest size. A coupling is the size of eQVzz/h, for the isotope's tabulated quadrupole moment Q (Stone, IAEA, INDC(NDS)-0833, 2021). A site's number counts its element's sites in the structure's order.", "Spin–orbit coupling is left out, which can move the gradients at and beside Au. In our tests it moved some heavy elements' by next to nothing, and Bi's in Bi₂Se₃ by over half."], "caution": "Some of these results are doubtful; see the notes after them.", "values": {"sites": {"Ag": {"Vzz_1e21_V_per_m2": -2.04, "asymmetry": 0.08}, "Au1": {"Vzz_1e21_V_per_m2": -10.3, "asymmetry": 0.54, "Vzz_axis": "towards a neighbouring Ag", "isotope": "197Au", "quadrupole_coupling_size_MHz": 136, "highest_NQR_line_MHz": 71.1}, "Au2": {"Vzz_1e21_V_per_m2": 13.7, "asymmetry": 0.55, "Vzz_axis": "at 90° to its shortest bond (to Zn)", "isotope": "197Au", "quadrupole_coupling_size_MHz": 181, "highest_NQR_line_MHz": 95.1}, "Zn1": {"Vzz_1e21_V_per_m2": -2.54, "asymmetry": 0.94, "isotope": "67Zn", "quadrupole_coupling_size_MHz": 7.49, "highest_NQR_line_MHz": 2.0}, "Zn2": {"Vzz_1e21_V_per_m2": 2.46, "asymmetry": 0.02, "isotope": "67Zn", "quadrupole_coupling_size_MHz": 7.25, "highest_NQR_line_MHz": 2.17}, "Zn3": {"Vzz_1e21_V_per_m2": 5.27, "asymmetry": 0.4, "isotope": "67Zn", "quadrupole_coupling_size_MHz": 15.5, "highest_NQR_line_MHz": 4.53}}}, "structure": {"cell": {"a": 10.288, "b": 9.076, "c": 4.66, "beta": 106.77}, "sites": [["Ag", "4i", 0.2947, 0, 0.1375], ["Au", "2a", 0, 0, 0], ["Au", "4h", 0, 0.2562, 0.5], ["Zn", "4i", 0.1478, 0, 0.5672], ["Zn", "4i", 0.4241, 0, 0.7144], ["Zn", "8j", 0.1461, 0.2472, 0.1068]], "relaxed_in": "r²SCAN", "starting_structure": "a calculated one from the Alexandria database"}, "ground_state": {"method": "r²SCAN", "program": "dft", "energy_above_hull_meV_per_atom": 80, "magnetic_order": "none"}, "notes_on_the_results": {"notes": ["By Löwdin's projections in the DFT code, Au1's d orbitals hold 9.78 electrons, and dxy + dx²−y² − (dxz + dyz)/2 − dz² is +0.01, with z along the axis of Vzz; Au2's d orbitals hold 9.79 electrons, and dxy + dx²−y² − (dxz + dyz)/2 − dz² is −0.03, with z along the axis of Vzz. These counts move charge from anions to cations, so they compare only between sites with like neighbours, and to about 0.03 electron. A positive imbalance makes Vzz more positive, but uneven p orbitals, which aren't counted, often outweigh it.", "The gradient at Au1 and Au2 is less sure than the known error says. Those of linear gold(I) were 11 to 38% too small, and those of square-planar gold(III) up to 1.9 mm/s off, most of all where the measured one is near zero.", "At Ag, Zn1, Zn2 and Zn3, a coarser mesh of k-points may change the gradient by up to a quarter, or by 0.04 × 10²¹ V/m² where it is small.", "Where the asymmetry is near 1, Vzz's sign and axis say little."]}, "run_times": {"this_property": ["r²SCAN single point with electric field gradients (13 atoms, 1,008 k-points): 26 s on 16 vCPUs (Intel Xeon).", "r²SCAN single point with electric field gradients on a coarser k-mesh as a check (13 atoms, 432 k-points): 18 s on 4 vCPUs (AMD EPYC).", "r²SCAN single point (13 atoms, 432 k-points): 18 s on 16 vCPUs (AMD EPYC).", "Together these used 13 vCPU-minutes."]}}